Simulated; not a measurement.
{"formula": "CrCoIr2", "space_group": "Pmm2", "property": "magnetic ground state among collinear orders", "method": {"name": "r²SCAN", "program": "dft", "known_error": "On metals of V to Ni other than oxides and halides in our tests, it told rightly whether a magnet has a net moment or is an antiferromagnet in 82 of 96, made strong magnets' net moments 14% too large on average, and gave moments to 13 of 22 that have no magnetic order. Its competing phases and elements may have used any of our builds. Put on one zero, their energies agreed within 0.13 meV per atom in nine of ten, but about one magnetic run in fifty ended in another state."}, "notes": ["The moments are spins alone, and a site's is that within a sphere whose radius is about 0.4 of its atom's shortest bond.", "A label such as Ir1 counts that element's sites, in the structure's order.", "The values with spin–orbit coupling rest on a further run, with no atom moved and the spins started along c. All the others leave it out.", "Moments that are too large can reverse the polarisation's sign, as they do in iron.", "r²SCAN puts the magnetic metals Cr, Fe and Co too low in energy beside many of their compounds, so one that has been made can seem unstable, most of all where that element is among its competing phases.", "In our tests r²SCAN made most magnetic metals' net moments too large, a few by over half. A weak moment can be several times too large, and even a large one may not be real."], "caution": "Some of these results are doubtful; see the notes after them.", "structure": {"cell": {"a": 2.739, "b": 4.197, "c": 4.525}, "sites": [["Cr", "1a", 0, 0, 0], ["Co", "1b", 0, 0.5, 0.3382], ["Ir", "1c", 0.5, 0, 0.4853], ["Ir", "1d", 0.5, 0.5, 0.8493]], "relaxed_in": "r²SCAN", "starting_structure": "a calculated one from the Open Quantum Materials Database"}, "values": {"magnetic_order": "ferrimagnetic", "kind_of_order_is_decided_in_this_method": false, "net_moment_μB_per_formula_unit": 0.32, "magnetisation_T": 0.071, "site_moments_μB": {"Cr": -2.24, "Co": 1.9, "Ir1": 0.45, "Ir2": 0.44}, "spin_polarisation_at_fermi_level_percent": -40, "with_spin_orbit": {"sizes_of_spin_moments_μB": {"Cr": 2.23, "Co": 1.87, "Ir": 0.43}, "net_spin_moment_μB_per_formula_unit": 0.27}, "without_it_on_the_same_k_points": {"sizes_of_spin_moments_μB": {"Cr": 2.25, "Co": 1.9, "Ir": 0.44}, "net_spin_moment_μB_per_formula_unit": 0.31}, "list_of_orders": [{"order": "the ground state's order (spins opposed in all of the Co–Cr pairs at 2.60 Å, none of the Cr–Cr pairs at 2.74 Å, all of the Co–Cr pairs at 3.66 Å and none of the Cr–Cr pairs at 4.53 Å)", "energy_meV_per_magnetic_atom": 0}, {"order": "spins opposed in all of the Co–Cr pairs at 2.60 Å, all of the Cr–Cr pairs at 2.74 Å, none of the Co–Cr pairs at 3.66 Å and all of the Cr–Cr pairs at 4.53 Å", "energy_meV_per_magnetic_atom": 10.2}, {"order": "spins opposed in all of the Co–Cr pairs at 2.60 Å, none of the Cr–Cr pairs at 2.74 Å, none of the Co–Cr pairs at 3.66 Å and all of the Cr–Cr pairs at 4.53 Å", "energy_meV_per_magnetic_atom": 39}]}, "ground_state": {"method": "r²SCAN", "program": "dft", "energy_above_hull_meV_per_atom": 113}, "notes_on_the_results": {"notes": ["By their coarse meshes of k-points, the list's energies can be several meV off.", "The polarisation is averaged over about 0.1 eV, and is negative since it favours the minority spin.", "Another structure of this formula, one from OQMD in space group Pmmn, lies 61 meV per atom below the crystal.", "The magnetic order is undecided, since the lowest states are too close to rank with confidence. One of them has opposed spins and no net moment, and the values are for another. Spins are opposed in all of the Co–Cr pairs at 2.60 Å and in none of the Co–Co pairs at 2.74 Å.", "This is the lowest state found from 14 collinear starts. The list's distances and energies, per Cr or Co atom, are from rougher runs with fewer k-points, on the structure relaxed from parallel spins. Some spins of a parallel start turned over by themselves, so there is no relaxed parallel state to compare with. The list leaves out further states, from +42 up."]}}